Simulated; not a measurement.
{"material": "amorphous SiO₂/largely crystalline HfO₂ with an oxide layer of 75% Ti and 25% V", "family": "dipole layers between amorphous silica and largely crystalline hafnia", "design": {"dopant": "V", "codopant": "Ti", "share": 75}, "added_cations_1e14_per_cm2": {"Ti": 5.44, "V": 1.81}, "method": "Learned potentials made this structure. NEP89 quenched the two films, and PET-MAD relaxed them, and then, with every mass set to 25 u, melted the middle of the stack at 5000 K, held it at 3200 K for 4.5 ps, cooled it to 1400 K in 9 ps and then to 100 K, and relaxed it. r²SCAN at 500 eV (PAW, Γ point, dipole correction) then relaxed it for up to 12 steps, towards 0.12 eV/Å. Atoms tagged 0 stayed where the potentials put them, and those tagged 2 moved as one body. The undoped stacks' and crystalline oxides' values were calculated beforehand in the DFT code, with the same PAW files. A threshold shift is the vacuum step of a blank, which is the same stack with a layer of HfO₂, less this stack's.", "check_against_measurements": "This method missed its check: for six elements, differences between mean shifts were 0.32 V off, where 0.25 was allowed and predicting no change gives 0.44. That supports a large change's direction, and not its size. The other quantities are unchecked. Measured with Ti alone, in other stacks: about +0.25 V for 1 nm of its oxide (Maeng et al., Applied Physics Letters 96, 082905, 2010). No measured shift was compared for V.", "limits": "There is no silicon channel, gate metal or fixed charge, and the layer was put at the interface by hand. The potentials have no explicit long-range electrostatics. PET-MAD's energies favour large dipoles more than r²SCAN's do, so it probably exaggerates differences between layers. The slab's free faces can set its gap. The melt's height is fixed by an assumed volume for each oxide, which the added thickness mostly repeats.", "note": "This is one small glass. Its step scatters from glass to glass by 0.6 to 1.2 V, depending on the layer, so only the mean of many is a prediction. A state's shares are as the DFT code divides it among the atoms, and another division would give other shares.", "zero_of_the_shifts": "The blank only adds HfO₂ to HfO₂, which should shift nothing, yet its vacuum step lies 0.26 ± 0.05 V from that of the stack with no layer, for an unknown cause. So the zero of these shifts is unsure by about that much, and those from the blank were mostly more negative than the measured ones. This layer's mean shift is negative from the blank and positive from the stack with no layer, so the calculation doesn't show which way it moves a threshold.", "threshold_shift_of_all_cells_V": {"mean": -0.18, "standard_error": 0.066, "cells": 126, "mean_from_the_stack_with_no_layer": 0.095}, "r2SCAN": {"vacuum_step_hafnia_less_silica_eV": -1.318, "slab_gap_eV": 2.95, "highest_filled_state_shares": {"O": 0.96, "Si": 0.0, "Hf": 0.04, "Ti": 0.0, "V": 0.0}, "lowest_empty_state_shares": {"O": 0.25, "Si": 0.0, "Hf": 0.05, "Ti": 0.04, "V": 0.66}, "threshold_shift_V": 0.147, "largest_force_left_eV_per_angstrom": 0.114, "dopants": {"Ti": {"effective_coordination_number": 4.7, "oxygen_bond_angstrom": 1.897, "share_of_its_oxygens_on_Si": 0.25, "share_of_its_oxygens_on_Hf": 0.64}, "V": {"effective_coordination_number": 3.9, "oxygen_bond_angstrom": 1.719, "share_of_its_oxygens_on_Si": 0.0, "share_of_its_oxygens_on_Hf": 0.75}}, "Si_O_Si_bridges": 44, "oxygens_on_one_Si": 8, "O_O_bonds": 0}, "structure_from_the_learned_potentials": {"cell_angstrom": [10.5, 10.5, 29.0], "elements": "O O O O O Si Si O O O O O O O Si O O Si O O O Si Si Si Si O O Si O O O Si O Si O O O O O O O Si O O O Si O Si O O Si Si O O Si O Si O O Si Si O O O Si O Si O O Si O Si Hf Hf Hf Hf Hf O O O O Hf O O Hf O Hf Hf Hf O O O O Hf O Hf O O O O O O O O O O O O O O O Hf Hf O Hf O Hf O O O Hf O Hf O O O O Hf O Hf O Hf Hf Hf O O O O O O O O O Hf Ti O O Ti V O O O O O Ti Ti O V O O O O O O O O Ti Ti O", "tags": "1110111100111110000111101000101100000110110110000100000100101100011000012121212121222121221112221112222122112112122122121111221111112122122122111111111111111111111111111", "positions_angstrom": [[4.858, 7.28, 11.292], [2.393, 7.704, 10.376], [2.397, 4.543, 9.87], [6.349, 4.383, 5.661], [7.048, 8.687, 9.458], [3.302, 7.5, 11.715], [3.648, 3.805, 10.638], [4.972, 4.798, 10.705], [3.03, 7.819, 6.014], [0.044, 4.913, 8.392], [10.249, 0.267, 9.939], [10.365, 2.299, 11.825], [8.121, 1.097, 11.422], [6.683, 2.882, 16.743], [2.928, 10.466, 11.976], [4.617, 9.996, 6.182], [5.6, 1.878, 5.668], [1.66, 4.864, 8.448], [2.139, 3.711, 7.416], [2.663, 6.281, 12.546], [7.384, 6.512, 10.909], [7.144, 2.421, 11.436], [2.497, 8.958, 9.347], [7.954, 4.515, 5.926], [5.805, 6.192, 10.481], [3.749, 8.804, 8.363], [10.024, 2.492, 7.347], [2.183, 3.877, 5.795], [6.621, 2.625, 9.901], [4.959, 3.397, 7.741], [3.135, 8.898, 12.613], [9.571, 3.648, 11.256], [3.728, 3.622, 5.365], [8.817, 10.15, 6.062], [9.662, 0.844, 5.33], [1.021, 2.878, 5.2], [1.15, 9.013, 8.36], [10.407, 5.008, 11.315], [6.006, 6.389, 8.894], [2.187, 6.271, 7.853], [8.096, 3.68, 11.905], [9.45, 8.721, 13.024], [5.723, 0.973, 8.14], [9.509, 8.297, 9.77], [2.799, 10.222, 10.358], [6.803, 7.678, 8.213], [1.872, 5.429, 5.386], [10.202, 9.527, 8.844], [5.679, 7.827, 7.044], [8.148, 8.592, 12.046], [5.149, 3.364, 6.113], [10.038, 2.383, 5.719], [9.385, 9.998, 7.563], [8.171, 4.303, 7.541], [5.798, 0.552, 6.558], [4.052, 2.432, 9.858], [9.48, 3.697, 8.289], [8.848, 3.365, 5.179], [10.058, 10.144, 12.516], [4.233, 8.568, 6.848], [8.081, 7.994, 10.562], [9.278, 3.147, 9.747], [7.244, 10.468, 6.178], [8.555, 5.945, 5.409], [9.135, 7.288, 6.128], [3.203, 3.278, 12.108], [5.37, 2.349, 8.92], [8.223, 7.359, 7.487], [0.26, 7.228, 6.306], [1.817, 6.752, 6.342], [8.934, 8.699, 5.327], [9.729, 0.777, 11.41], [0.935, 1.357, 23.384], [4.368, 9.818, 14.545], [3.53, 3.107, 22.299], [1.961, 6.36, 17.621], [8.778, 6.607, 22.276], [2.968, 9.993, 15.83], [2.413, 4.855, 22.004], [3.389, 4.7, 18.247], [7.658, 4.858, 21.992], [4.75, 1.401, 19.54], [4.9, 3.111, 23.773], [7.342, 10.101, 23.81], [6.194, 1.355, 23.396], [4.037, 10.063, 20.083], [3.53, 6.608, 22.297], [9.81, 1.236, 16.31], [8.776, 10.106, 22.275], [2.087, 3.104, 23.821], [5.935, 9.472, 15.748], [0.984, 6.549, 19.557], [4.709, 7.623, 14.614], [6.195, 4.856, 23.393], [10.145, 3.106, 23.751], [0.939, 4.854, 23.386], [9.376, 8.173, 18.362], [6.043, 3.004, 19.58], [4.223, 0.531, 12.811], [4.94, 1.363, 21.814], [4.94, 8.357, 21.813], [7.344, 6.607, 23.807], [2.085, 6.607, 23.813], [0.063, 1.965, 14.696], [7.659, 8.356, 21.989], [10.187, 1.36, 21.795], [8.898, 5.073, 18.164], [0.998, 4.527, 17.906], [10.188, 8.361, 21.796], [2.906, 5.832, 15.797], [5.87, 0.688, 17.968], [6.196, 8.354, 23.391], [0.231, 8.56, 19.731], [7.343, 3.108, 23.809], [0.939, 8.358, 23.384], [3.939, 6.586, 20.162], [3.528, 10.11, 22.296], [4.899, 10.11, 23.768], [4.629, 7.86, 17.644], [2.084, 10.107, 23.817], [9.574, 8.143, 16.334], [8.944, 6.497, 20.224], [2.023, 10.375, 17.56], [9.191, 10.152, 20.19], [10.146, 6.608, 23.751], [4.899, 6.608, 23.773], [8.898, 3.203, 20.151], [7.647, 3.528, 18.471], [5.538, 5.78, 16.1], [4.829, 8.274, 19.601], [4.667, 4.418, 14.028], [10.318, 4.889, 19.63], [8.776, 3.108, 22.276], [10.136, 1.364, 19.641], [2.412, 1.359, 22.001], [10.187, 4.855, 21.798], [7.64, 7.374, 16.784], [2.414, 8.36, 22.003], [4.938, 4.861, 21.813], [8.89, 1.902, 18.038], [10.143, 10.112, 23.75], [7.658, 1.356, 21.998], [3.59, 3.06, 20.151], [4.798, 4.754, 19.664], [4.397, 2.637, 13.481], [1.924, 8.423, 18.229], [6.501, 5.417, 18.837], [1.352, 2.46, 13.53], [6.362, 1.25, 16.376], [1.104, 10.404, 19.505], [5.191, 1.296, 15.068], [3.262, 1.502, 18.178], [1.744, 0.864, 12.52], [0.121, 9.941, 16.632], [5.848, 7.746, 16.313], [7.878, 6.833, 18.74], [0.887, 4.366, 13.672], [4.343, 5.841, 14.948], [0.979, 3.06, 19.921], [7.907, 0.725, 15.849], [6.749, 8.061, 19.437], [0.888, 1.711, 17.636], [10.448, 7.423, 12.913], [2.833, 2.373, 14.501], [5.941, 2.418, 12.483], [9.009, 8.802, 14.557], [0.851, 5.806, 12.687], [2.166, 3.145, 18.54], [0.489, 6.855, 16.376]]}, "structure_after_r2SCAN": {"cell_angstrom": [10.5, 10.5, 29.0], "elements": "O O O O O Si Si O O O O O O O Si O O Si O O O Si Si Si Si O O Si O O O Si O Si O O O O O O O Si O O O Si O Si O O Si Si O O Si O Si O O Si Si O O O Si O Si O O Si O Si Hf Hf Hf Hf Hf O O O O Hf O O Hf O Hf Hf Hf O O O O Hf O Hf O O O O O O O O O O O O O O O Hf Hf O Hf O Hf O O O Hf O Hf O O O O Hf O Hf O Hf Hf Hf O O O O O O O O O Hf Ti O O Ti V O O O O O Ti Ti O V O O O O O O O O Ti Ti O", "tags": "1110111100111110000111101000101100000110110110000100000100101100011000012121212121222121221112221112222122112112122122121111221111112122122122111111111111111111111111111", "positions_angstrom": [[4.889, 7.298, 11.24], [2.398, 7.711, 10.365], [2.408, 4.541, 9.867], [6.349, 4.383, 5.661], [7.044, 8.683, 9.459], [3.339, 7.51, 11.678], [3.66, 3.809, 10.64], [4.982, 4.802, 10.706], [3.03, 7.819, 6.014], [0.044, 4.913, 8.392], [10.276, 0.265, 9.928], [10.408, 2.302, 11.801], [8.154, 1.104, 11.378], [6.833, 2.828, 16.607], [2.974, 10.483, 11.923], [4.617, 9.996, 6.182], [5.6, 1.878, 5.668], [1.66, 4.864, 8.448], [2.139, 3.711, 7.416], [2.734, 6.282, 12.516], [7.405, 6.502, 10.886], [7.195, 2.436, 11.377], [2.493, 8.963, 9.332], [7.954, 4.515, 5.926], [5.824, 6.183, 10.459], [3.749, 8.804, 8.363], [10.024, 2.492, 7.347], [2.183, 3.877, 5.795], [6.659, 2.663, 9.852], [4.959, 3.397, 7.741], [3.194, 8.915, 12.563], [9.615, 3.65, 11.243], [3.728, 3.622, 5.365], [8.817, 10.15, 6.062], [9.662, 0.844, 5.33], [1.021, 2.878, 5.2], [1.15, 9.013, 8.36], [10.451, 5.007, 11.276], [6.025, 6.37, 8.874], [2.187, 6.271, 7.853], [8.14, 3.684, 11.889], [9.49, 8.716, 12.97], [5.723, 0.973, 8.14], [9.516, 8.289, 9.752], [2.802, 10.237, 10.318], [6.803, 7.678, 8.213], [1.872, 5.429, 5.386], [10.202, 9.527, 8.844], [5.679, 7.827, 7.044], [8.171, 8.594, 12.018], [5.149, 3.364, 6.113], [10.038, 2.383, 5.719], [9.385, 9.998, 7.563], [8.171, 4.303, 7.541], [5.798, 0.552, 6.558], [4.08, 2.432, 9.871], [9.48, 3.697, 8.289], [8.848, 3.365, 5.179], [10.08, 10.158, 12.502], [4.233, 8.568, 6.848], [8.093, 7.985, 10.542], [9.298, 3.139, 9.742], [7.244, 10.468, 6.178], [8.555, 5.945, 5.409], [9.135, 7.288, 6.128], [3.209, 3.284, 12.108], [5.382, 2.355, 8.914], [8.223, 7.359, 7.487], [0.26, 7.228, 6.306], [1.817, 6.752, 6.342], [8.934, 8.699, 5.327], [9.761, 0.788, 11.392], [1.139, 1.272, 23.237], [4.52, 9.789, 14.396], [3.733, 3.023, 22.152], [2.098, 6.269, 17.477], [8.981, 6.522, 22.129], [3.146, 9.928, 15.7], [2.617, 4.771, 21.857], [3.559, 4.614, 18.098], [7.862, 4.773, 21.844], [4.926, 1.32, 19.383], [5.104, 3.027, 23.626], [7.546, 10.017, 23.662], [6.398, 1.271, 23.248], [4.234, 9.985, 19.941], [3.734, 6.524, 22.15], [9.964, 1.161, 16.181], [8.979, 10.022, 22.128], [2.29, 3.02, 23.673], [6.126, 9.471, 15.538], [1.168, 6.458, 19.421], [4.859, 7.612, 14.456], [6.398, 4.772, 23.246], [10.348, 3.022, 23.604], [1.143, 4.77, 23.239], [9.574, 8.071, 18.226], [6.221, 2.916, 19.434], [4.292, 0.549, 12.705], [5.143, 1.279, 21.667], [5.144, 8.273, 21.665], [7.547, 6.523, 23.66], [2.289, 6.523, 23.666], [0.176, 2.006, 14.614], [7.863, 8.272, 21.841], [10.39, 1.276, 21.647], [9.074, 4.988, 18.016], [1.152, 4.437, 17.77], [10.391, 8.276, 21.649], [3.109, 5.839, 15.692], [6.036, 0.615, 17.802], [6.4, 8.27, 23.244], [0.423, 8.461, 19.593], [7.546, 3.024, 23.662], [1.142, 8.274, 23.237], [4.139, 6.512, 19.998], [3.732, 10.026, 22.149], [5.102, 10.026, 23.621], [4.868, 7.915, 17.485], [2.288, 10.023, 23.67], [9.763, 8.059, 16.221], [9.136, 6.412, 20.079], [2.182, 10.291, 17.42], [9.377, 10.07, 20.036], [10.349, 6.524, 23.603], [5.103, 6.524, 23.625], [9.086, 3.126, 20.001], [7.821, 3.446, 18.329], [5.739, 5.796, 15.963], [5.034, 8.2, 19.462], [4.817, 4.399, 13.935], [10.492, 4.801, 19.488], [8.98, 3.023, 22.129], [10.318, 1.27, 19.494], [2.615, 1.275, 21.854], [10.391, 4.771, 21.651], [7.82, 7.33, 16.672], [2.618, 8.276, 21.856], [5.141, 4.777, 21.666], [9.044, 1.801, 17.907], [10.347, 10.028, 23.603], [7.862, 1.272, 21.851], [3.777, 2.98, 20.001], [4.975, 4.672, 19.513], [4.487, 2.621, 13.455], [2.086, 8.327, 18.064], [6.678, 5.318, 18.684], [1.471, 2.498, 13.462], [6.522, 1.198, 16.216], [1.291, 10.31, 19.366], [5.309, 1.294, 14.939], [3.425, 1.418, 18.036], [1.798, 0.871, 12.489], [0.292, 9.865, 16.47], [6.058, 7.755, 16.152], [8.052, 6.735, 18.59], [0.961, 4.401, 13.63], [4.529, 5.853, 14.825], [1.172, 2.973, 19.785], [8.066, 0.708, 15.657], [6.94, 7.946, 19.335], [1.04, 1.623, 17.509], [10.515, 7.449, 12.809], [2.923, 2.376, 14.478], [5.982, 2.419, 12.403], [9.061, 8.74, 14.503], [0.914, 5.817, 12.629], [2.345, 3.062, 18.399], [0.646, 6.742, 16.206]]}, "run_times": ["melt and quench of 2 cells with the learned potential PET-MAD, 64 runs (169 atoms): 1,965 to 6,290 s each on 4 vCPUs (AMD EPYC, Intel Xeon).", "r²SCAN relaxation, 128 runs (169 atoms): 113 to 1,026 s each on 16 vCPUs (AMD EPYC, Intel Xeon).", "HSE06 single point, 4 runs (169 atoms): 698 to 1,092 s each on 16 vCPUs (AMD EPYC, Intel Xeon)."]}